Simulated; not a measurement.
{"formula": "Mg2ScO2(PO4)", "space_group": "C2/c", "property": "band gap", "method": {"name": "HSE06, without phonons or spin–orbit coupling, but for the values that name the coupling", "program": "dft"}, "notes": ["HSE06's band edges were sought on its k-mesh, at points where the ground state's bands lie at or near their edges, and where its own levels pointed to a narrower gap. So a place that symmetry doesn't fix is usually taken from those bands, and is only rough.", "Coordinates of k are in the reciprocal axes of the conventional cell."], "values": {"band_gap_eV": 6.5, "gap_type": "indirect", "valence_top_at": "near k = (0, 0.41, 0)", "conduction_bottom_at": "Γ", "least_direct_gap_eV": 6.61, "least_direct_gap_at": "Γ", "band_gap_with_spin_orbit_eV": 6.5}, "structure": {"cell": {"a": 11.115, "b": 6.501, "c": 6.567, "beta": 105.45}, "sites": [["Mg", "8f", 0.2238, 0.0874, 0.1314], ["Sc", "4e", 0, 0.7736, 0.25], ["P", "4e", 0, 0.3295, 0.25], ["O", "8f", 0.0374, 0.1907, 0.0884], ["O", "8f", 0.1055, 0.4752, 0.3603], ["O", "8f", 0.1808, 0.1346, 0.8105]], "relaxed_in": "r²SCAN", "starting_structure": "a calculated one from the Alexandria database"}, "ground_state": {"method": "r²SCAN", "program": "dft", "energy_above_hull_meV_per_atom": 81, "band_gap_eV": 5.31, "magnetic_order": "none"}, "notes_on_the_results": {"notes": ["Spin–orbit coupling doesn't change the gap in r²SCAN on this structure, and so is taken not to change HSE06's."], "on_the_method": {"known_error": "In our tests on 19 crystals other than halides to which it gave over 6 eV, HSE06 missed the measured gap, mostly an edge of absorption, by 0.65 eV on average, and was usually too narrow."}}, "run_times": {"this_property": ["HSE06 single point with band energies (20 atoms, 3×3×3 k-mesh, bands at 9 k-points): 16 s on 16 vCPUs (AMD EPYC).", "r²SCAN+SOC single point with band energies (20 atoms, 48 k-points, with a search for the band edges over many further k-points): 19 s on 16 vCPUs (AMD EPYC).", "Together these used 9.3 vCPU-minutes.", "Of these, the runs added for a study of the band edges with spin–orbit coupling (methods run: r²SCAN+SOC) used 5.1 vCPU-minutes.", "A calculation may also rest on runs that weren't added for it."]}}